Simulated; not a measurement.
{"property": "core-level binding energies and their shifts (XPS)", "surface": "bare Ir(111)", "species": "AcOH (acetic acid), adsorbed whole. 1 of its O is bonded to 1 Ir of the surface.", "structure_from": "r²SCAN+rVV10 in our DFT code relaxed it, after a search with a learned potential. It's the lowest structure found in which the adsorbate stays whole, and its reactions, which may lead lower, weren't searched for. In that functional it lies at -1.00 eV from the clean slab and the free adsorbate.", "series": ["Core levels after adsorption of the carboxylic acids, RCOOH, on bare Ir(111), changing the group R", "Core levels after adsorption of AcOH on the close-packed faces of bare metals, changing the metal"], "slab": "The slab was cut from the bulk crystal, with 4 atomic layers. The lowest 2 are held at the bulk's places. Here its cell has 64 Ir, 2 C, 2 O and 4 H in all, on 1.02 nm², which makes 0.98 of the added species per nm².", "definition": "A binding energy is the energy that takes one electron out of that atom's core shell, with the other electrons relaxed and the nuclei held, as in the main line of an X-ray photoelectron spectrum (XPS). It counts from the Fermi level. For a shift from a gas, the clean face's work function is added. A shift is this line less the other, so that a positive one is a higher binding energy. Its initial-state part is the change in the depth of the shell's Kohn–Sham level without a hole, and its final-state part is the rest, which is negative where the hole is better screened. Satellites, multiplets and vibrations are left out.", "method": "Plane-wave PAW DFT in VASP 6.6.1, in r²SCAN, RPBE and PBEsol, all on that one structure, with a cutoff of 450 eV, real-space projectors, Gaussian smearing of 0.15 eV, a shifted 3×3 mesh, and the Coulomb kernel cut off across the vacuum. The PAW files are Ir, C, O and H. Each energy is the difference of two self-consistent total energies, with and without the hole (ΔSCF). The hole is spherical and has no spin, and the rest of the core is frozen. The runs have no spin. The electron goes to the Fermi level. Our own classical correction, for a charge and its mirror image with the calculated dipole, takes out the repulsion of the hole's periodic images. Charges are Bader's, from critic2, and count the hole's own. They're only a rough guide to a shift, since a hole makes its atom's basin swell, and the border between two atoms of one element moves easily. So a species' gain of Bader electrons overstates what the hole draws from the slab, most of all where its atom is bonded to the surface. A bond here is a distance within about 0.4 Å of the sum of two covalent radii.", "scale": "The calculation gives only differences, so each functional is made to match one measured line of each element, which no shift depends on: O 1s at 539.9 eV in H2O gas (as given by Ozaki et al., 2016); C 1s at 290.84 eV in CH4 gas (as given by Wang and Chong, 2025); Ir 4f7/2 at 60.8 eV from the Fermi level in iridium (as given by the X-Ray Data Booklet).", "known_errors": "Our lab check was on faces of metals, clean and with atoms or small molecules. r²SCAN missed 19 measured shifts of the substrate's own top atoms by 0.07 eV on average, or 20% of their mean size (RPBE by 0.06 eV and PBEsol by 0.06 eV), and by 0.1 at most, and had the right sign in 15 of the 15 of 0.2 eV or more. It missed 34 binding energies by 0.20 eV on average, or 0.05% (RPBE by 0.26 eV and PBEsol by 0.27 eV), and by 0.7 at most. In a change of those from one species or surface to another it missed by 0.29 eV, or 23% of the changes' mean size. That met our own marks. On the molecules by which we chose the PAW files, r²SCAN's shifts differed on average from those of all-electron PySCF, whose whole core relaxes, by 0.03 eV for O (2%; 8 molecules; 0.05 eV in the final-state part alone) and 0.05 eV for C (1%; 10 molecules; 0.03 eV in the final-state part alone). No all-electron calculation has tested the frozen core of Ir. In tests on Al, Cu or Ru, a line moved by 0.02 eV on average and 0.07 at most with the holes twice as far apart, at the same coverage (6 holes, in PBEsol); by 0.01 eV on average and 0.02 at most with a finer k-mesh (6 holes, in PBEsol); by 0.04 eV on average and 0.14 at most with a cutoff of 600 eV and exact projectors (6 holes, in r²SCAN). At the top of a tall species the holes' distance moved one by 0.11 eV. No thicker slab of a metal was tested. No shift of a surface species from a free molecule was checked against measurements, and such a one also has the error of the face's vacuum level. The lines are for this coverage, and include the field of the species in the other cells. In three PBEsol tests outside metals, a quarter of the coverage moved a line by 0.14 to 0.37 eV, or 14 to 27% of the species' change to the vacuum level. A line also depends on its structure: bonds 0.02 Å shorter moved one molecule's Hf 4f by 0.22 eV.", "substrate": {"about": "Its own lines are of a hole in a supercell of 64 atoms of the bulk crystal, at the slab's calculated lattice. The scales' crystals have lattices of their own, so even a pure metal's line can differ a little from the one that sets its scale.", "binding_energy_eV": {"Ir 4f7/2": {"r²SCAN": 60.81, "RPBE": 60.81, "PBEsol": 60.81}}, "clean_face's_work_function_eV": {"r²SCAN": 5.56, "RPBE": 5.35, "PBEsol": 5.64}, "work_function_with_the_species_in_r²SCAN_eV": 4.42}, "lines": [{"line": "O 1s", "atom": "O1", "which_is": "O in AcOH, bonded to C, and to Ir of the surface", "atoms_like_it_with_itself": 1, "bond_lengths_ang": {"C": [1.24], "surface Ir": [2.14]}, "height_over_the_clean_face's_outermost_heavy_atom_ang": 2.2, "binding_energy_eV": {"r²SCAN": 532.14, "RPBE": 532.06, "PBEsol": 532.16}, "shifts": [{"from": "free AcOH's O bonded to C", "eV": {"r²SCAN": -0.48, "RPBE": -0.68, "PBEsol": -0.46}, "initial-state_part_in_r²SCAN_eV": 2.64, "final-state_part_in_r²SCAN_eV": -3.12}], "in_r²SCAN": {"bader_charge_without_and_with_the_hole_e": [-1.16, -0.72], "species'_gain_of_bader_electrons_with_the_hole": 0.54, "correction_for_the_hole's_images_already_included_eV": -0.03}}, {"line": "C 1s", "atom": "C2", "which_is": "C in AcOH, bonded to 2 O and C", "atoms_like_it_with_itself": 1, "bond_lengths_ang": {"O": [1.24, 1.3], "C": [1.49]}, "height_over_the_clean_face's_outermost_heavy_atom_ang": 3.1, "binding_energy_eV": {"r²SCAN": 287.72, "RPBE": 287.48, "PBEsol": 287.61}, "shifts": [{"from": "free AcOH's C bonded to 2 O and C", "eV": {"r²SCAN": -1.98, "RPBE": -2.13, "PBEsol": -1.92}, "initial-state_part_in_r²SCAN_eV": 1.91, "final-state_part_in_r²SCAN_eV": -3.89}], "in_r²SCAN": {"bader_charge_without_and_with_the_hole_e": [1.57, 0.35], "species'_gain_of_bader_electrons_with_the_hole": 0.87, "correction_for_the_hole's_images_already_included_eV": -0.01}}, {"line": "O 1s", "atom": "O3", "which_is": "O in AcOH, bonded to H and C", "atoms_like_it_with_itself": 1, "bond_lengths_ang": {"H": [1.0], "C": [1.3]}, "height_over_the_clean_face's_outermost_heavy_atom_ang": 3.0, "binding_energy_eV": {"r²SCAN": 533.11, "RPBE": 533.04, "PBEsol": 533.03}, "shifts": [{"from": "free AcOH's O bonded to H and C", "eV": {"r²SCAN": -1.46, "RPBE": -1.62, "PBEsol": -1.47}, "initial-state_part_in_r²SCAN_eV": 1.54, "final-state_part_in_r²SCAN_eV": -3.0}], "in_r²SCAN": {"bader_charge_without_and_with_the_hole_e": [-1.22, -0.78], "species'_gain_of_bader_electrons_with_the_hole": 0.55, "correction_for_the_hole's_images_already_included_eV": -0.05}}, {"line": "C 1s", "atom": "C4", "which_is": "C in AcOH, bonded to 3 H and C", "atoms_like_it_with_itself": 1, "bond_lengths_ang": {"H": [1.08, 1.09, 1.09], "C": [1.49]}, "height_over_the_clean_face's_outermost_heavy_atom_ang": 4.5, "doubt": "With a hole in every cell the work function is under 2 eV, so the species probably draws too many electrons. In one such test, putting the holes twice as far apart cut those by 30%, and the line by 0.11 eV. The hole draws much of an electron from the slab, although it lies over 4 Å above the surface. That state may be weak in a spectrum, whose main line would then lie higher.", "binding_energy_eV": {"r²SCAN": 285.71, "RPBE": 285.76, "PBEsol": 285.61}, "shifts": [{"from": "free AcOH's C bonded to 3 H and C", "eV": {"r²SCAN": -0.31, "RPBE": -0.38, "PBEsol": -0.31}, "initial-state_part_in_r²SCAN_eV": 1.38, "final-state_part_in_r²SCAN_eV": -1.69}], "in_r²SCAN": {"bader_charge_without_and_with_the_hole_e": [0.01, -1.12], "species'_gain_of_bader_electrons_with_the_hole": 0.46, "correction_for_the_hole's_images_already_included_eV": -0.32}}, {"line": "Ir 4f7/2", "atom": "Ir5", "which_is": "surface Ir bonded to 9 Ir, and to O of the species", "atoms_like_it_with_itself": 1, "bond_lengths_ang": {"Ir": "2.71 to 2.74", "species O": [2.14]}, "height_over_the_clean_face's_outermost_heavy_atom_ang": 0.1, "binding_energy_eV": {"r²SCAN": 60.7, "RPBE": 60.69, "PBEsol": 60.7}, "shifts": [{"from": "the substrate's own line", "eV": {"r²SCAN": -0.11, "RPBE": -0.12, "PBEsol": -0.11}, "initial-state_part_in_r²SCAN_eV": -0.14, "final-state_part_in_r²SCAN_eV": 0.03}], "in_r²SCAN": {"bader_charge_without_and_with_the_hole_e": [0.15, -0.01], "correction_for_the_hole's_images_already_included_eV": 0.0}}], "agreement_of_the_functionals": {"shifts_whose_sign_they_agree_on": 5, "shifts_whose_sign_they_disagree_on": 0, "their_mean_span": "0.14 eV, or 16% of the shifts' mean size"}, "clean_face's_top_atoms'_binding_energies_in_r²SCAN_eV": ["Ir bonded to 9 Ir, 0.0 Å deep: 60.34", "Ir bonded to 12 Ir, 2.2 Å deep: 60.96"], "structure": {"about": "In Å, with z along the outward normal. The atoms with lines are numbered, and the rest of the species and the slab's nearest atoms follow.", "cell_ang": [[10.844, 0.0, 0.0], [-5.422, 9.391, 0.0], [0.0, 0.0, 22.0]], "atoms": ["O1 0.00 0.00 0.00", "C2 0.70 0.41 0.93", "O3 1.83 1.05 0.80", "C4 0.28 0.18 2.34", "Ir5 0.24 0.13 -2.12", "H 1.04 -0.42 2.85", "H -0.68 -0.32 2.37", "H 0.23 1.14 2.86", "H 2.05 1.17 -0.17", "Ir 2.97 0.12 -2.20", "Ir 1.59 2.50 -2.21", "Ir 1.58 0.91 -4.35", "Ir 0.23 -1.42 -4.35", "Ir -1.11 0.91 -4.35", "Ir -1.14 -2.23 -2.21", "Ir 1.60 -2.24 -2.21", "Ir -2.50 0.13 -2.21", "Ir -1.13 2.50 -2.21", "Ir 4.30 2.48 -2.21"]}, "run_times": ["the ground state of a slab in VASP, in PBEsol and then RPBE and then r²SCAN (72 atoms): 2,285 s on 16 vCPUs (AMD EPYC).", "a core hole of a slab in VASP, in PBEsol and then RPBE and then r²SCAN, 5 runs (72 atoms): 1,613 to 3,134 s each on 16 vCPUs (AMD EPYC)."]}